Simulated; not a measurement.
{"series": "Core levels after adsorption of Ti(OiPr)4 on hydroxylated crystalline oxides", "what_changes": "the oxide", "about": "These values are gathered from the members' own records, and the series may have further members that aren't given here. A pair of members is compared in the methods that have both. The methods disagree on it if two put it in opposite orders, each by more than any stated margin, and it's otherwise too close to tell if one is within that margin. Signs are counted likewise. A percentage is null where the mean size is within the margin. Agreement between methods doesn't show that they're right.", "quantities": [{"quantity": "Ti 2p3/2 binding energy from the clean face's vacuum level, in eV", "methods_and_checks": ["Plane-wave PAW DFT in VASP 6.6.1, as the difference of total energies with and without a core hole, corrected on a surface for the hole's periodic images. Each functional takes the same structure, which r²SCAN+rVV10 in our DFT code relaxed, mostly from a learned potential's proposal. Each element's binding energies are tied to one measured line, so the functionals' agreement on their size shows little, and it's their changes between members that test them. The runs have a frozen core, and on our test molecules r²SCAN's 2p shifts of Al, Si, P and S were on average 6 to 7% larger than all-electron PySCF's, by up to 0.6 eV, and some metals' were off by as large a share or more. A small shift whose initial- and final-state parts nearly cancel can be off by a larger one. A member with unlike atoms of an element gives the sort that its note names. Unless the quantity names an element, that atom can be of another element from one member to the next, as the one that binds comes first. Outside metals each face has its own zero, its vacuum level, so a change of binding energy between faces includes that of their potentials, and spectra wouldn't show it as it stands. Members can differ in their site and coverage, and their own records have the known errors."], "members": [{"member": "hydroxylated α-Al₂O₃(0001), with 15.3 bridging OH per nm²", "note": "2p3/2 of Ti in Ti(OiPr)4, bonded to 4 O, and to O of the surface; its own record has a doubt; its sort is unchecked against measurements. Its energy was slow to settle, probably as electrons drifted into a level that the hole pulls down, so every functional's value may include some or all of that transfer. Its values, but for PBEsol's, are from a second start, which stops sooner, with less transfer of electrons, and where a transfer is real the first may be the better.", "HSE06": 462.24, "PBEsol": 461.65}, {"member": "hydroxylated monoclinic HfO₂(-111), with 2.3 terminal OH and 2.3 bridging OH per nm²", "note": "2p3/2 of Ti in Ti(OiPr)4, bonded to 4 O, and to 2 O of the surface; its own record has a doubt; its sort is unchecked against measurements", "r²SCAN": 462.57, "HSE06": 462.8, "PBEsol": 462.19}]}, {"quantity": "shift from free Ti(OiPr)4's Ti bonded to 4 O, in eV", "methods_and_checks": ["Plane-wave PAW DFT in VASP 6.6.1, as the difference of total energies with and without a core hole, corrected on a surface for the hole's periodic images. Each functional takes the same structure, which r²SCAN+rVV10 in our DFT code relaxed, mostly from a learned potential's proposal. Each element's binding energies are tied to one measured line, so the functionals' agreement on their size shows little, and it's their changes between members that test them. The runs have a frozen core, and on our test molecules r²SCAN's 2p shifts of Al, Si, P and S were on average 6 to 7% larger than all-electron PySCF's, by up to 0.6 eV, and some metals' were off by as large a share or more. A small shift whose initial- and final-state parts nearly cancel can be off by a larger one. A member with unlike atoms of an element gives the sort that its note names. Unless the quantity names an element, that atom can be of another element from one member to the next, as the one that binds comes first. Outside metals each face has its own zero, its vacuum level, so a change of binding energy between faces includes that of their potentials, and spectra wouldn't show it as it stands. Members can differ in their site and coverage, and their own records have the known errors."], "members": [{"member": "hydroxylated α-Al₂O₃(0001), with 15.3 bridging OH per nm²", "note": "2p3/2 of Ti in Ti(OiPr)4, bonded to 4 O, and to O of the surface; counted from free Ti(OiPr)4's Ti bonded to 4 O; its own record has a doubt; its sort is unchecked against measurements. Its energy was slow to settle, probably as electrons drifted into a level that the hole pulls down, so every functional's value may include some or all of that transfer. Its values, but for PBEsol's, are from a second start, which stops sooner, with less transfer of electrons, and where a transfer is real the first may be the better.", "HSE06": -0.23, "PBEsol": -0.33}, {"member": "hydroxylated monoclinic HfO₂(-111), with 2.3 terminal OH and 2.3 bridging OH per nm²", "note": "2p3/2 of Ti in Ti(OiPr)4, bonded to 4 O, and to 2 O of the surface; counted from free Ti(OiPr)4's Ti bonded to 4 O; its own record has a doubt; its sort is unchecked against measurements", "HSE06": 0.33, "PBEsol": 0.21}]}, {"quantity": "O 1s binding energy from the clean face's vacuum level, in eV", "methods_and_checks": ["Plane-wave PAW DFT in VASP 6.6.1, as the difference of total energies with and without a core hole, corrected on a surface for the hole's periodic images. Each functional takes the same structure, which r²SCAN+rVV10 in our DFT code relaxed, mostly from a learned potential's proposal. Each element's binding energies are tied to one measured line, so the functionals' agreement on their size shows little, and it's their changes between members that test them. The runs have a frozen core, and on our test molecules r²SCAN's 2p shifts of Al, Si, P and S were on average 6 to 7% larger than all-electron PySCF's, by up to 0.6 eV, and some metals' were off by as large a share or more. A small shift whose initial- and final-state parts nearly cancel can be off by a larger one. A member with unlike atoms of an element gives the sort that its note names. Unless the quantity names an element, that atom can be of another element from one member to the next, as the one that binds comes first. Outside metals each face has its own zero, its vacuum level, so a change of binding energy between faces includes that of their potentials, and spectra wouldn't show it as it stands. Members can differ in their site and coverage, and their own records have the known errors."], "members": [{"member": "hydroxylated α-Al₂O₃(0001), with 15.3 bridging OH per nm²", "note": "1s of O in Ti(OiPr)4, bonded to C and Ti; its sort is unchecked against measurements", "r²SCAN": 535.61, "HSE06": 535.6, "PBEsol": 535.72}, {"member": "hydroxylated monoclinic HfO₂(-111), with 2.3 terminal OH and 2.3 bridging OH per nm²", "note": "1s of O in Ti(OiPr)4, bonded to C and Ti, and to Hf of the surface; its own record has a doubt; its sort is unchecked against measurements", "r²SCAN": 536.11, "HSE06": 536.12, "PBEsol": 536.21}], "agreement": {"margin": 0.1, "all methods": {"on_each_member's_sign": {"agree": 2, "disagree": 0}, "on_each_pair's_order": {"agree": 1, "disagree": 0}}, "HSE06 against r²SCAN": {"on_each_member's_sign": {"agree": 2, "disagree": 0}, "on_each_pair's_order": {"agree": 1, "disagree": 0}, "mean_difference": 0.0, "mean_absolute_difference_as_percent_of_the_mean_size": 0.0, "mean_absolute_difference_in_changes_between_members_as_percent_of_their_mean_size": 4.0}, "PBEsol against r²SCAN": {"on_each_member's_sign": {"agree": 2, "disagree": 0}, "on_each_pair's_order": {"agree": 1, "disagree": 0}, "mean_difference": 0.105, "mean_absolute_difference_as_percent_of_the_mean_size": 0.0, "mean_absolute_difference_in_changes_between_members_as_percent_of_their_mean_size": 2.0}}}, {"quantity": "shift from free Ti(OiPr)4's O bonded to C and Ti, in eV", "methods_and_checks": ["Plane-wave PAW DFT in VASP 6.6.1, as the difference of total energies with and without a core hole, corrected on a surface for the hole's periodic images. Each functional takes the same structure, which r²SCAN+rVV10 in our DFT code relaxed, mostly from a learned potential's proposal. Each element's binding energies are tied to one measured line, so the functionals' agreement on their size shows little, and it's their changes between members that test them. The runs have a frozen core, and on our test molecules r²SCAN's 2p shifts of Al, Si, P and S were on average 6 to 7% larger than all-electron PySCF's, by up to 0.6 eV, and some metals' were off by as large a share or more. A small shift whose initial- and final-state parts nearly cancel can be off by a larger one. A member with unlike atoms of an element gives the sort that its note names. Unless the quantity names an element, that atom can be of another element from one member to the next, as the one that binds comes first. Outside metals each face has its own zero, its vacuum level, so a change of binding energy between faces includes that of their potentials, and spectra wouldn't show it as it stands. Members can differ in their site and coverage, and their own records have the known errors."], "members": [{"member": "hydroxylated α-Al₂O₃(0001), with 15.3 bridging OH per nm²", "note": "1s of O in Ti(OiPr)4, bonded to C and Ti; counted from free Ti(OiPr)4's O bonded to C and Ti; its sort is unchecked against measurements", "r²SCAN": -0.71, "HSE06": -0.73, "PBEsol": -0.71}, {"member": "hydroxylated monoclinic HfO₂(-111), with 2.3 terminal OH and 2.3 bridging OH per nm²", "note": "1s of O in Ti(OiPr)4, bonded to C and Ti, and to Hf of the surface; counted from free Ti(OiPr)4's O bonded to C and Ti; its own record has a doubt; its sort is unchecked against measurements"}]}, {"quantity": "C 1s binding energy from the clean face's vacuum level, in eV", "methods_and_checks": ["Plane-wave PAW DFT in VASP 6.6.1, as the difference of total energies with and without a core hole, corrected on a surface for the hole's periodic images. Each functional takes the same structure, which r²SCAN+rVV10 in our DFT code relaxed, mostly from a learned potential's proposal. Each element's binding energies are tied to one measured line, so the functionals' agreement on their size shows little, and it's their changes between members that test them. The runs have a frozen core, and on our test molecules r²SCAN's 2p shifts of Al, Si, P and S were on average 6 to 7% larger than all-electron PySCF's, by up to 0.6 eV, and some metals' were off by as large a share or more. A small shift whose initial- and final-state parts nearly cancel can be off by a larger one. A member with unlike atoms of an element gives the sort that its note names. Unless the quantity names an element, that atom can be of another element from one member to the next, as the one that binds comes first. Outside metals each face has its own zero, its vacuum level, so a change of binding energy between faces includes that of their potentials, and spectra wouldn't show it as it stands. Members can differ in their site and coverage, and their own records have the known errors."], "members": [{"member": "hydroxylated α-Al₂O₃(0001), with 15.3 bridging OH per nm²", "note": "1s of C in Ti(OiPr)4, bonded to H, O and 2 C; the mean of 3 at 290.89 and 1 at 291.58 in r²SCAN; its sort is unchecked against measurements", "r²SCAN": 291.06, "HSE06": 291.12, "PBEsol": 291.08}, {"member": "hydroxylated monoclinic HfO₂(-111), with 2.3 terminal OH and 2.3 bridging OH per nm²", "note": "1s of C in Ti(OiPr)4, bonded to H, O and 2 C; its own record has a doubt; its sort is unchecked against measurements", "r²SCAN": 291.2, "HSE06": 291.25, "PBEsol": 291.22}], "agreement": {"margin": 0.1, "all methods": {"on_each_member's_sign": {"agree": 2, "disagree": 0}, "on_each_pair's_order": {"agree": 1, "disagree": 0}}, "HSE06 against r²SCAN": {"on_each_member's_sign": {"agree": 2, "disagree": 0}, "on_each_pair's_order": {"agree": 1, "disagree": 0}, "mean_difference": 0.055, "mean_absolute_difference_as_percent_of_the_mean_size": 0.0, "mean_absolute_difference_in_changes_between_members_as_percent_of_their_mean_size": 7.1}, "PBEsol against r²SCAN": {"on_each_member's_sign": {"agree": 2, "disagree": 0}, "on_each_pair's_order": {"agree": 1, "disagree": 0}, "mean_difference": 0.02, "mean_absolute_difference_as_percent_of_the_mean_size": 0.0, "mean_absolute_difference_in_changes_between_members_as_percent_of_their_mean_size": 0.0}}}, {"quantity": "shift from free Ti(OiPr)4's C bonded to H, O and 2 C, in eV", "methods_and_checks": ["Plane-wave PAW DFT in VASP 6.6.1, as the difference of total energies with and without a core hole, corrected on a surface for the hole's periodic images. Each functional takes the same structure, which r²SCAN+rVV10 in our DFT code relaxed, mostly from a learned potential's proposal. Each element's binding energies are tied to one measured line, so the functionals' agreement on their size shows little, and it's their changes between members that test them. The runs have a frozen core, and on our test molecules r²SCAN's 2p shifts of Al, Si, P and S were on average 6 to 7% larger than all-electron PySCF's, by up to 0.6 eV, and some metals' were off by as large a share or more. A small shift whose initial- and final-state parts nearly cancel can be off by a larger one. A member with unlike atoms of an element gives the sort that its note names. Unless the quantity names an element, that atom can be of another element from one member to the next, as the one that binds comes first. Outside metals each face has its own zero, its vacuum level, so a change of binding energy between faces includes that of their potentials, and spectra wouldn't show it as it stands. Members can differ in their site and coverage, and their own records have the known errors."], "members": [{"member": "hydroxylated α-Al₂O₃(0001), with 15.3 bridging OH per nm²", "note": "1s of C in Ti(OiPr)4, bonded to H, O and 2 C; the mean of 3 at -0.86 and 1 at -0.17 in r²SCAN; counted from free Ti(OiPr)4's C bonded to H, O and 2 C; its sort is unchecked against measurements", "r²SCAN": -0.69, "HSE06": -0.7, "PBEsol": -0.7}, {"member": "hydroxylated monoclinic HfO₂(-111), with 2.3 terminal OH and 2.3 bridging OH per nm²", "note": "1s of C in Ti(OiPr)4, bonded to H, O and 2 C; counted from free Ti(OiPr)4's C bonded to H, O and 2 C; its own record has a doubt; its sort is unchecked against measurements", "r²SCAN": -0.55, "HSE06": -0.58, "PBEsol": -0.56}], "agreement": {"margin": 0.1, "all methods": {"on_each_member's_sign": {"agree": 2, "disagree": 0}, "on_each_pair's_order": {"agree": 1, "disagree": 0}}, "HSE06 against r²SCAN": {"on_each_member's_sign": {"agree": 2, "disagree": 0}, "on_each_pair's_order": {"agree": 1, "disagree": 0}, "mean_difference": -0.02, "mean_absolute_difference_as_percent_of_the_mean_size": 3.2, "mean_absolute_difference_in_changes_between_members_as_percent_of_their_mean_size": 14.3}, "PBEsol against r²SCAN": {"on_each_member's_sign": {"agree": 2, "disagree": 0}, "on_each_pair's_order": {"agree": 1, "disagree": 0}, "mean_difference": -0.01, "mean_absolute_difference_as_percent_of_the_mean_size": 1.6, "mean_absolute_difference_in_changes_between_members_as_percent_of_their_mean_size": 0.0}}}, {"quantity": "shift from free Ti(OiPr)4's C bonded to 3 H and C, in eV", "methods_and_checks": ["Plane-wave PAW DFT in VASP 6.6.1, as the difference of total energies with and without a core hole, corrected on a surface for the hole's periodic images. Each functional takes the same structure, which r²SCAN+rVV10 in our DFT code relaxed, mostly from a learned potential's proposal. Each element's binding energies are tied to one measured line, so the functionals' agreement on their size shows little, and it's their changes between members that test them. The runs have a frozen core, and on our test molecules r²SCAN's 2p shifts of Al, Si, P and S were on average 6 to 7% larger than all-electron PySCF's, by up to 0.6 eV, and some metals' were off by as large a share or more. A small shift whose initial- and final-state parts nearly cancel can be off by a larger one. A member with unlike atoms of an element gives the sort that its note names. Unless the quantity names an element, that atom can be of another element from one member to the next, as the one that binds comes first. Outside metals each face has its own zero, its vacuum level, so a change of binding energy between faces includes that of their potentials, and spectra wouldn't show it as it stands. Members can differ in their site and coverage, and their own records have the known errors."], "members": [{"member": "hydroxylated α-Al₂O₃(0001), with 15.3 bridging OH per nm²", "note": "1s of C in Ti(OiPr)4, bonded to 3 H and C; counted from free Ti(OiPr)4's C bonded to 3 H and C; its sort is unchecked against measurements", "r²SCAN": -0.74, "HSE06": -0.74, "PBEsol": -0.76}, {"member": "hydroxylated monoclinic HfO₂(-111), with 2.3 terminal OH and 2.3 bridging OH per nm²", "note": "1s of C in Ti(OiPr)4, bonded to 3 H and C; counted from free Ti(OiPr)4's C bonded to 3 H and C; its own record has a doubt; its sort is unchecked against measurements", "r²SCAN": -0.44, "HSE06": -0.46, "PBEsol": -0.44}], "agreement": {"margin": 0.1, "all methods": {"on_each_member's_sign": {"agree": 2, "disagree": 0}, "on_each_pair's_order": {"agree": 1, "disagree": 0}}, "HSE06 against r²SCAN": {"on_each_member's_sign": {"agree": 2, "disagree": 0}, "on_each_pair's_order": {"agree": 1, "disagree": 0}, "mean_difference": -0.01, "mean_absolute_difference_as_percent_of_the_mean_size": 1.7, "mean_absolute_difference_in_changes_between_members_as_percent_of_their_mean_size": 6.7}, "PBEsol against r²SCAN": {"on_each_member's_sign": {"agree": 2, "disagree": 0}, "on_each_pair's_order": {"agree": 1, "disagree": 0}, "mean_difference": -0.01, "mean_absolute_difference_as_percent_of_the_mean_size": 1.7, "mean_absolute_difference_in_changes_between_members_as_percent_of_their_mean_size": 6.7}}}, {"quantity": "shift from the substrate's own line, of a surface atom that the species has changed, in eV", "methods_and_checks": ["Plane-wave PAW DFT in VASP 6.6.1, as the difference of total energies with and without a core hole, corrected on a surface for the hole's periodic images. Each functional takes the same structure, which r²SCAN+rVV10 in our DFT code relaxed, mostly from a learned potential's proposal. Each element's binding energies are tied to one measured line, so the functionals' agreement on their size shows little, and it's their changes between members that test them. The runs have a frozen core, and on our test molecules r²SCAN's 2p shifts of Al, Si, P and S were on average 6 to 7% larger than all-electron PySCF's, by up to 0.6 eV, and some metals' were off by as large a share or more. A small shift whose initial- and final-state parts nearly cancel can be off by a larger one. A member with unlike atoms of an element gives the sort that its note names. Unless the quantity names an element, that atom can be of another element from one member to the next, as the one that binds comes first. Outside metals each face has its own zero, its vacuum level, so a change of binding energy between faces includes that of their potentials, and spectra wouldn't show it as it stands. Members can differ in their site and coverage, and their own records have the known errors."], "members": [{"member": "hydroxylated α-Al₂O₃(0001), with 15.3 bridging OH per nm²", "note": "1s of surface O bonded to H and 2 Al, and to Ti of the species; its sort is unchecked against measurements", "r²SCAN": 1.37, "HSE06": 1.41, "PBEsol": 1.23}, {"member": "hydroxylated monoclinic HfO₂(-111), with 2.3 terminal OH and 2.3 bridging OH per nm²", "note": "4f7/2 of surface Hf bonded to 6 O, and to O of the species; its own record has a doubt; its sort is unchecked against measurements", "r²SCAN": -0.03, "HSE06": -0.01, "PBEsol": -0.04}], "agreement": {"margin": 0.1, "all methods": {"on_each_member's_sign": {"agree": 1, "disagree": 0, "too_close_to_tell": 1}, "on_each_pair's_order": {"agree": 1, "disagree": 0}}, "HSE06 against r²SCAN": {"on_each_member's_sign": {"agree": 1, "disagree": 0, "too_close_to_tell": 1}, "on_each_pair's_order": {"agree": 1, "disagree": 0}, "mean_difference": 0.03, "mean_absolute_difference_as_percent_of_the_mean_size": 4.3, "mean_absolute_difference_in_changes_between_members_as_percent_of_their_mean_size": 1.4}, "PBEsol against r²SCAN": {"on_each_member's_sign": {"agree": 1, "disagree": 0, "too_close_to_tell": 1}, "on_each_pair's_order": {"agree": 1, "disagree": 0}, "mean_difference": -0.075, "mean_absolute_difference_as_percent_of_the_mean_size": 10.7, "mean_absolute_difference_in_changes_between_members_as_percent_of_their_mean_size": 9.3}}}]}